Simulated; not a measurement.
{"formula": "Ag7Au3Zn", "space_group": "P3m1", "property": "optical response and colour of a metal", "method": {"name": "r²SCAN", "program": "dft", "known_error": "In our tests on 21 metals, its reflectance near 633 nm missed the measured one by 4 percentage points in the median, but by 19 to 28 in copper, TiN and AuAl₂, and in an earlier test by 38 in VN."}, "notes": ["The spectrum is that of independent particles, without local fields or spin–orbit coupling. The free electrons' damping isn't calculated, but taken as 0.1 eV. The transitions between bands are smeared by 0.1 eV, and their lifetimes, which would smooth peaks and dips, are left out.", "A reflectance is a flat surface's at normal incidence, and the colour is that of its mirror reflection in daylight. They and ε are means over polarisations. The film is free-standing and has that mean ε, and the sunlight is AM1.5G. The sphere is far smaller than the wavelength, and a value for a range is a mean over photon energy.", "r²SCAN puts the filled d bands of Ag and Au too high, so any transitions from them begin too low, in a true metal by some tenths of an eV.", "The lowest plasmon is taken as the first energy at which ε₁ rises through zero with an ε₂ under 2, or under 5 if that zero is sharp."], "structure": {"cell": {"a": 5.724, "c": 6.968}, "sites": [["Ag", "1a", 0, 0, 0], ["Ag", "3d", 0.4998, 0.5002, 0.0054], ["Ag", "3d", 0.8315, 0.1685, 0.3382], ["Au", "3d", 0.1676, 0.8324, 0.6667], ["Zn", "1b", "1/3", "2/3", 0.3522]], "relaxed_in": "r²SCAN", "starting_structure": "a calculated one from the Alexandria database"}, "values": {"unscreened_plasma_energy_of_free_electrons_eV": 5.62, "polarisation_of_plasmon_and_onset": "none, as they are those of the mean ε", "lowest_plasmon_eV": null, "interband_onset_eV": null, "reflectance_percent": {"450 nm": 70, "550 nm": 84, "633 nm": 87, "650 nm": 88}, "permittivity_at_633_nm": {"ε1": -18, "ε2": 5.8}, "interband_ε2": {"0.5 eV": 151, "0.75 eV": 58, "1 eV": 33, "1.25 eV": 21, "1.5 eV": 12, "2 eV": 5.1, "3 eV": 3.1, "5 eV": 4.1}, "plasmonic_quality_−ε1/ε2_at_633_nm": 3.1, "colour_CIELAB": {"L*": 93, "a*": -2, "b*": 11, "C*": 11}, "sunlight_absorbed_by_an_opaque_piece_percent": 17, "daylight_through_a_10_nm_film_percent": 46, "width_of_hyperbolic_range_eV": 0.0, "absorption_of_a_small_sphere_in_water_um2_per_um3": {"400 to 700 nm": 38, "700 to 1350 nm": 1.6}, "mean_interband_ε2_from_800_to_2500_nm": 43}, "ground_state": {"method": "r²SCAN", "program": "dft", "energy_above_hull_meV_per_atom": 87, "magnetic_order": "none"}, "notes_on_the_results": {"notes": ["The free electrons' plasma energy is 5.62 eV (5.6 across c and 5.7 along c). The mean ε₁ first rises through zero at 6.82 eV, but with an ε₂ of 2.6 that is too damped to count as a plasmon. With such a loss a zero counts only if its width is under a fifth of its energy, and this one's width is more than that energy. The mean ε has no plasmon up to 23 eV.", "Up to 8 eV, the mean ε₂ of the transitions between bands has a local peak of 5.9 at 3.8 eV. It is already over 1 at 0.3 eV, the lowest energy that is looked at, so no onset is given.", "Between 0.5 and 5 eV, a small sphere of it in water absorbs with its most prominent peak at 2.95 eV, where its cross-section for each volume is 101 μm² per μm³ and ε is −3.9 + 2.9i for the polarisation that absorbs most. The sphere's plasmon needs ε₁ near −3.5 and a small ε₂.", "From 6.80 eV to 6.90 eV, ε₁ is negative for one polarisation and positive for another. But to count as hyperbolic it has to be larger in size than ε₂ in both, and no such range is 0.05 eV wide. Within that stretch it comes nearest at 6.84 eV, where ε is 0.02 + 2.6i across c and −0.02 + 2.7i along c."]}, "run_times": {"this_property": ["r²SCAN single point with independent-particle optics (11 atoms, 448 k-points, 162 bands, k·p interpolation between the k-points): 3.5 min on 4 vCPUs (Intel Xeon)."]}}